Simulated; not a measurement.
{"formula": "C4H9NO3", "space_group": "P2_12_12_1", "property": "band gap", "method": {"name": "HSE06, without phonons or spin–orbit coupling, but for the values that name the coupling", "program": "dft", "known_error": "In our tests on crystals of molecules or rare-gas atoms, HSE06's gap was 2 to 4.6 eV narrower than our G₀W₀'s and 3.8 narrower than one measured band gap, though 0.3 above one edge of absorption."}, "notes": ["HSE06's band edges were sought on its k-mesh, at points where the ground state's bands lie at or near their edges, and where its own levels pointed to a narrower gap. So a place that symmetry doesn't fix is usually taken from those bands, and is only rough.", "Coordinates of k are in the reciprocal axes of the conventional cell."], "structure": {"cell": {"a": 5.376, "b": 9.114, "c": 11.298}, "sites": [["C", "4a", 0.1175, 0.1371, 0.2499], ["C", "4a", 0.1318, 0.5494, 0.4874], ["C", "4a", 0.1628, 0.6266, 0.2703], ["C", "4a", 0.2267, 0.6619, 0.3991], ["H", "4a", 0.0168, 0.2641, 0.7097], ["H", "4a", 0.0691, 0.0322, 0.0225], ["H", "4a", 0.0705, 0.3329, 0.9063], ["H", "4a", 0.1518, 0.7705, 0.421], ["H", "4a", 0.1649, 0.5898, 0.5771], ["H", "4a", 0.2181, 0.3641, 0.4034], ["H", "4a", 0.2252, 0.8386, 0.2043], ["H", "4a", 0.2297, 0.3003, 0.6048], ["H", "4a", 0.2277, 0.5169, 0.2478], ["O", "4a", 0.2018, 0.2632, 0.276], ["O", "4a", 0.2481, 0.026, 0.2342], ["O", "4a", 0.2615, 0.413, 0.478], ["N", "4a", 0.208, 0.2673, 0.6921]], "relaxed_in": "r²SCAN+rVV10", "starting_structure": "a measured one from the Crystallography Open Database"}, "values": {"band_gap_eV": 6.95, "gap_type": "indirect", "valence_top_at": "near k = (0.32, 0.36, 0.05)", "conduction_bottom_at": "near k = (0.21, 0.04, 0.39)", "least_direct_gap_eV": 6.98, "least_direct_gap_at": "near k = (0.27, 0, 0.47)", "band_gap_with_spin_orbit_eV": 6.94}, "ground_state": {"method": "r²SCAN+rVV10", "program": "dft", "energy_above_hull_meV_per_atom": 117, "band_gap_eV": 5.6, "magnetic_order": "none"}, "notes_on_the_results": {"notes": ["The gap with spin–orbit coupling is HSE06's, less the 0.01 eV that the coupling takes from the gap in r²SCAN on this structure."]}, "run_times": {"this_property": ["HSE06 single point with band energies (68 atoms, 8 k-points, bands at 7 k-points): 59 s on 16 vCPUs (AMD EPYC).", "r²SCAN single point, 2 runs (68 atoms): 9 s (24 k-points) and 23 s (72 k-points) on 16 vCPUs (AMD EPYC).", "r²SCAN single point with band energies, 3 runs (68 atoms, 24 k-points): from 15 s (bands at 17 k-points) to 29 s (bands at 44 k-points) on 16 vCPUs (AMD EPYC), summing to 67 s.", "r²SCAN+SOC single point with band energies (68 atoms, 24 k-points, with a search for the band edges over many further k-points): 2.4 min on 16 vCPUs (AMD EPYC).", "Together these used 81 vCPU-minutes.", "Of these, the runs added for a study of the band edges with spin–orbit coupling (methods run: r²SCAN, r²SCAN+SOC) used 65 vCPU-minutes.", "A calculation may also rest on runs that weren't added for it."]}}